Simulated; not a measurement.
{"formula": "Sc5Sn3", "space_group": "P6_3/mcm", "property": "surface energy and work function", "of": {"face": "(0 0 0 1)", "termination": "half a plane of Sc, with Sc3Sn3 at 1.52 Å beneath it as cut"}, "method": {"name": "r²SCAN on a slab", "program": "dft", "known_error": "In our r²SCAN tests, work functions were 0.2 eV too low on average and up to 0.7 (37 faces of 16 crystals), and five elements' mean surface energies within 21% of measurement; compounds' are untested."}, "notes": ["The surface stress is rough: in our test on one face of a metal, it went from 0.8 to 1.9 N/m with the mesh and the thickness.", "The cut leaves half of one plane on each side, and a face that ends in a whole plane can have very different values.", "The cut breaks 22.8 Sc–Sc (3.05 to 3.64 Å), 19.5 Sc–Sn (3.01 to 3.32 Å) and 4.9 Sn–Sn (3.53 Å) bonds per nm², for the two new faces together.", "The slab is bare and stoichiometric. A learned potential (PET-OMat) chose its cut and starting positions, from which r²SCAN relaxed it. A reconstruction may have been missed, and no other thickness was tried.", "The values leave out spin–orbit coupling."], "values": {"surface_energy_J_per_m2": 1.16, "work_function_eV": 2.92, "tensile_surface_stress_averaged_over_directions_N_per_m": 0.4, "outer_atoms_move_out_from_slab_middle_A": {"Sc": -0.13}}, "structure": {"cell": {"a": 8.424, "c": 6.094}, "sites": [["Sc", "4d", "1/3", "2/3", 0], ["Sc", "6g", 0.2372, 0, 0.25], ["Sn", "6g", 0.606, 0, 0.25]], "relaxed_in": "r²SCAN", "starting_structure": "a measured one from the Crystallography Open Database", "slab": {"atoms": 32, "thickness_A": 12.2, "surface_cell": {"a": 8.42, "b": 8.42, "gamma": 120.0}}}, "ground_state": {"method": "r²SCAN", "program": "dft", "energy_above_hull_meV_per_atom": 0, "magnetic_order": "none"}, "notes_on_the_results": {"notes": ["Another cut of this face gives 1.23 J/m², as the mean of its two sides."]}, "run_times": {"this_property": ["The learned potential PET-OMat, first guess at the structure, which DFT may not use (16 atoms): 12 s on 4 vCPUs (AMD EPYC).", "The learned potential PET-OMat, screening and relaxations of candidate slabs, 3 runs (at most 112 atoms): from 62 s (1 face) to 2.9 min (12 faces) on 16 vCPUs (AMD EPYC), summing to 5.3 min.", "r²SCAN relaxation in a fixed cell, 4 runs (cell with vacuum): from 28 s (32 atoms, 25 k-points, 5 steps) to 1.8 min (48 atoms, 20 k-points, 5 steps) on 16 vCPUs (AMD EPYC), summing to 3.5 min.", "r²SCAN single point, 7 runs: from 15 s (16 atoms, 539 k-points) to 2.1 min (48 atoms, 42 k-points, cell with vacuum) on 16 vCPUs, summing to 5.2 min.", "Together these used 3.8 vCPU-hours.", "These runs were for 4 cuts of its faces together."]}}